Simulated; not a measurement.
{"film": "PtSi", "face": "PtSi(011)", "precursor": "Pt(CH3)2(CO)2", "co_reactants": ["SiH4"], "about": "A calculated cycle of thermal atomic layer deposition (ALD), in growth on one face of the film itself, so it says nothing of nucleation on another material. Its values are calculated, and use a measurement only where they say so. The precursor and the process may never have been tried, and volatility wasn't calculated. * marks an adsorbed species, (g) a gas and (s) a solid. Formulas show which atoms are joined, and no multiple bonds.", "caveat": "In rev-vdW-DF2's tests of this slab with Cl, CO and an adatom, a finer k-mesh than the energies' moved an energy of adsorption by up to 0.02 eV (1.4%), and more held layers by 0.11 eV (9.7%), where the percentages are of those energies' mean size.", "series": ["Thermal ALD on PtSi(011) with SiH4, in which the metal's precursor changes", "Thermal ALD on PtSi(011) from Pt(CH3)2(CO)2, in which the co-reactant changes", "Thermal ALD from Pt(CH3)2(CO)2 and SiH4, in which the film or its face changes"], "conditions": "Pt(CH3)2(CO)2 at 10 Pa for 2 s, then SiH4 at 100 Pa for 10 s, each followed by 5 s in vacuum.", "method": {"slab": "The slab was cut from the crystal at rev-vdW-DF2's lattice (a = 5.657, b = 3.626, c = 5.967 Å), and is 8.2 Å thick, with its lowest 50% of atoms held and Si outermost. In rev-vdW-DF2 it had the lowest surface energy of 37 endings of 9 low-index faces that aren't polar, each in its smallest cell, at chemical potentials midway between those of the film's equilibria with its two neighbouring solids.", "dft": "Plane-wave PAW DFT in our DFT code. Each adsorbed fragment and each step was calculated alone on a slab about 11 to 14 Å wide. Learned potentials proposed poses and paths, and rev-vdW-DF2 gave the structures and the adsorbates' harmonic vibrations. r²SCAN+rVV10, optB88-vdW and RPBE are single points on those. optB88-vdW is close kin to rev-vdW-DF2, so their agreement shows little. RPBE has no dispersion, and can leave a molecule unbound on those structures, which acts as a false barrier to its landing, so its kinetics means little for bulky precursors.", "network": "The steps were listed by rule: the loss of each ligand, the scissions of small fragments, chosen transfers of H and of ligands, and the ways to volatile products. A step outside that list may be faster. A metal complex or silane that any of our cycles doses is taken only in the pose in which it lands, even where a step makes it on the face. Some have a form that is lower by 0.2 to about 2 eV, so such a step can be far too slow. No step here joins C* to C2*, which can matter. ", "rates": "Harmonic transition-state theory, on the adsorbates' own modes less a saddle's lowest, with those under 50 cm⁻¹ raised to that, and ideal gases with their full entropy. There's no tunnelling, and equivalent paths count once. Diffusion and a molecule's landing in its adsorbed state are assumed to have no barrier. An atom joins or leaves a solid, with no barrier, as a bare adatom. On a flat face a lone one usually lies well above the solid, so the last ligand may leave more easily at a real step or island. A metal atom can also do so with one of the face's O, as at a kink, and in a further run with one halogen. Either can give etching, which may or may not be real. Where DFT's layers of a compound film's own elements, or of Al or Zn, gather into islands, atoms also pass straight between those and the solids, which can speed etching as well as growth, though a step's values are a lone adatom's. Other atoms first have to leave theirs.", "simulation": "Our own mean-field rate equations, with 15 sites a nm² and nothing fitted to measurements, ran from the clean face for up to 100 cycles. Residues can go on building up for thousands, so even a growth that isn't marked as still changing may later fall, or stop. By-products never return, one with a metal, Si or B but no C or H leaves no faster than its vapour pressure in that functional allows (where it isn't also a reactant, and the calculated solids and 100 Pa of O2 can make it up; RPBE's is often many powers of ten above the others', and can give false etching), and the face keeps its structure. In a cycle, residues stay on top and block the face, and a solid that their chemical potentials favour is only noted. The precursor was also run by itself, on the steps that all its cycles on this face share, and once more with its metal's carbides, nitrides, oxides and phosphides free to grow and one atomic layer of the film within reach. Any carbon of its own can also become graphite, with no barrier, in a third such run, and in no other. In those three its own O, and its N except on a nitride, are crowded as its other fragments are. No other solid has a surface of its own, so the model can miss the growth of an oxide that ends a real window. The cycles ended sooner only where they repeated exactly, or were very slow to integrate. Any others are marked as still changing if their deposit varied by over 5% plus 0.005 atoms a nm² in the last 30, unless they swing. A swing's mean can depend on the time steps. The metal and each calculated compound of the film's two elements can grow, with no barrier to nucleation or to mixing, though a bare metal atom reaches a compound only through its pure solid, and one atomic layer of the earlier film can react in each cycle, or in the whole of a reactant's run by itself. Many windows rest on that depth. Pt2Si3 is left out, as it's unstable to PtSi and Si at 300 °C in all four functionals. Si or B that nothing takes up stays adsorbed, so its dose limits itself by assumption. Bare foreign adatoms that are under 1e-20 a site name no solid, unless the face also holds islands of them, or bare carbon chains.", "crowding": "A fragment's binding weakens as in DFT's layers of it, or of one with the same two or more atoms other than H, and steeply beyond the densest, which a small cell can make too sharp for a large ligand. Any other, and NH3, is raised by the layer's spreading pressure times its van der Waals footprint, and if it's volatile by at most its binding. Any attraction in DFT's layers is left out, unless single atoms gather into islands. A gas with a calculated vapour pressure counts as volatile above 1e-4 Pa, a sharp switch that can itself start or stop the growth. Only this cycle's own layers lend their curves, so another cycle on this face may crowd the same fragment differently. A molecule that may lie on top of the layer takes almost no room, so one that evaporates slowly can pile up past a layer. A metal complex's saddle is raised as its reactants are, and any other by the mean of its two sides. There are no hydrogen bonds between unlike species, so NH3 and H2O are hindered too much. In 5678 of our rev-vdW-DF2 calculations of a fragment or a saddle in a layer of another, made after this rule was chosen, the mean rise was 0.52 eV, and 0.80 eV by this rule, whose mean error was 0.50 eV (77% of the rises' mean size). 40% of those layers were of O, CO, Cl or F, and 75% on pure metals. A full layer can jam, since a step's products need their whole size in it, which can give a false lack of growth. Growth can be very sensitive to those sizes: making one residue 7% smaller cut one cycle's a hundredfold, and giving fragments that differ only in H their own sizes, in place of one, moved some onsets by over 200 K, in several functionals alike. The model also assumes that H crowds only H, that bare metal atoms crowd only each other, that a co-reactant's own O, N, halogen, Si, B, Al or Zn species crowd only each other (but for O beside a halide or oxide precursor), and that all the rest crowd each other. In DFT's layers those groups do crowd each other. The assumption stands in for a real layer's defects and for reactions on top of it, so the groups' amounts can add up to more than a real face holds. One further run has a single group."}, "checks_against_measurements": ["This model missed our pass mark against published processes (70% of each outcome right, and temperatures within 50 K, better than guessing their median and 75% in order). So did an earlier version, whose cases guided its changes. It ran at its own doses, on flat faces, and is fitted to no case, but wasn't built blind to any. Growth counted, self-limited or not, at any temperature that the paper tried, unless one foreign solid stayed favoured. The figures are rev-vdW-DF2's. Its new cases are too few for a pass. Of 6 processes that grew the metal, it grew it in 3, but all of those are just old cases with one more dose. In 6 that grew an oxide or a nitride, it grew no metal, but nothing else either. For 7 precursors, its temperatures of decomposition were a mean 219 K from the published ones (42% of the absolute temperature; +162 K with its sign), or 120 K (23%; +40 K) if their carbon can become graphite, against 85 K for guessing their median. Many of the published ones are only upper bounds, and one is disputed. On the old cases, which are no test of the changes, it grew the metal in 19 of the 24 that did (RPBE in 4, and rev-vdW-DF2 in 2 if every adsorbate crowds every other), and wrongly in 3 of the 11 that didn't. It was off by 78 K (16%; +58 K) in 18 lowest reported temperatures of growth, against 47 K for guessing, and by 267 K (50%; +255 K) in 8 of decomposition, or 126 K (24%; +37 K) with graphite, against 86 K. Temperatures outside 50 to 650 °C count as those ends, and without graphite 9 of the 15 precursors didn't decompose below 650 °C. Most of the processes that grew the metal burn the ligands of Ru, Rh or Ir, and none confirms the model's growth from a chloride, or of a silicide or an aluminide.", "Against the tabulated enthalpies of 26 whole reactions of 12 precursors (halides, carbonyls and RuO₄), for each molecule of precursor, the mean absolute error was 1.57 eV (47% of the mean size) in rev-vdW-DF2, 1.59 (47%) in r²SCAN+rVV10, 1.94 (57%) in optB88-vdW and 1.76 (52%) in RPBE. Every one was too far uphill in every method, so the methods' spread doesn't show this error. VASP repeated three of them in all but RPBE, and was a further 0.05 to 0.36 eV uphill (2% to 13% of the error). In rev-vdW-DF2, 93 differences between them of over 0.3 eV (5.1 on average) were 15% off, and 95% had the right sign. So rev-vdW-DF2 missed our pass mark (0.5 eV and 15%). For 3 that burn two precursors' ligands, the mean absolute error was 5.53 eV (8.9% of the mean size) in rev-vdW-DF2, 4.46 (7.1%) in r²SCAN+rVV10, 5.67 (9.1%) in optB88-vdW and 4.88 (7.8%) in RPBE. So rev-vdW-DF2 missed our pass mark (the same).", "Against 15 barriers of small molecules on Ru, Rh, Ir and NiAl, derived from measurements (three are those of functionals that match molecular beams, one of them RPBE), the mean absolute error was 0.41 eV (46% of the mean size) in rev-vdW-DF2, 0.50 (55%) in r²SCAN+rVV10, 0.35 (39%) in optB88-vdW and 0.16 (18%) in RPBE. On average rev-vdW-DF2 put the 7 from the gas 0.56 eV (77%) too low, the 5 splittings on the surface 0.29 eV (31%) too low and the 3 recombinations 0.28 eV (22%) too high. In rev-vdW-DF2, 29 differences between them of over 0.2 eV (0.87 on average) were 58% off, and 86% had the right sign. So rev-vdW-DF2 missed our pass mark (0.2 eV and 25%, with differences under 50% off and 85% right in sign). RPBE met it. Trends between faces are barely tested. No measured case had a halogen, a precursor or a large ligand, or was on Mo or a silicide.", "Against 9 binding energies of H, O and small molecules on Ru, Rh and Ir, derived from measurements, the mean absolute error was 0.33 eV (29% of the mean size) in rev-vdW-DF2, 0.49 (43%) in r²SCAN+rVV10, 0.33 (29%) in optB88-vdW and 0.29 (25%) in RPBE. In rev-vdW-DF2, all of them were too strong. RPBE's error is mostly that of NH₃ and two alkanes, which it binds too weakly or not at all. In rev-vdW-DF2, 7 differences between them of over 0.2 eV (0.61 on average) were 25% off, and 100% had the right sign. So rev-vdW-DF2 missed our pass mark (0.2 eV and 25%, with differences under 50% off and 85% right in sign). Trends between faces are barely tested. No measured case had a halogen, a precursor or a large ligand, or was on Mo or a compound."], "this_network": {"fragments": 52, "steps": {"with a saddle": 81, "with no saddle on their lowest proposed path": 1, "with an estimated top": 1, "dropped, since a fragment of theirs falls apart by itself": 1}, "layers": 14}, "how_steps_are_given": "Each functional's list is the reaction energy and the barrier (electronic, in eV), and log10 of the rate constant per second at 200, 300 and 400 °C. All are for the bare face, and count from reactants that lie apart, so crowding changes them. A rate is the constant times each reactant's coverage, and a landing's is for one site at its dose's pressure. The bonds and the prefactor are rev-vdW-DF2's, and the prefactor goes with the electronic barrier at 300 °C. The lists of fastest steps rank only scissions, chosen transfers and desorption, and not additions or most other reverse steps, which may be faster.", "cycle": {"simulation": "rev-vdW-DF2's at 275 °C", "outcome": "unlimited growth, with solid C favoured", "its last cycle's balance for each Pt atom, to two figures, without traces but with side reactions, which an endless supply of gas can make huge": "Pt(CH3)2(CO)2(g) + SiH4(g) → PtSi(s) + 0.19 C2H4(g) + 2 CO(g) + 2.2 H2(g) + 1.6 CH3(g)", "doubt": "For its gases to leave at 275 °C, the model's crowding has to weaken their binding: CH3's by at least 1.0 eV. On a real face they may stay, or react in another way.", "route": "One closed route along that cycle's net flows, for one unit of PtSi. Others run beside it, so its net reaction needn't be the balance.", "net": {"reaction": "Pt(CH3)2(CO)2(g) + SiH4(g) → PtSi(s) + 2 CO(g) + 2 H2(g) + 2 CH3(g)", "electronic energy, and free energy at 200, 300 and 400 °C with each gas at 1 bar, in eV": {"rev-vdW-DF2": [2.63, -0.2, -0.71, -1.22], "r²SCAN+rVV10": [2.28, -0.55, -1.06, -1.57], "optB88-vdW": [2.66, -0.17, -0.68, -1.2], "RPBE": [2.76, -0.08, -0.59, -1.1]}, "agreement": "The functionals agree on the sign at 300 °C, where they differ by up to 0.47 eV, or 62% of its mean size.", "by_other_methods": {"about": "Enthalpy at 298 K, partly from measurement. The gases and the solid's free atoms are in each method, in Gaussians, with rev-vdW-DF2's vibrations. The atoms condense by their elements' measured enthalpies of sublimation (CRC Handbook, 2000), and a compound forms from its elements in rev-vdW-DF2. It has no spin–orbit coupling, whose lowering of a heavy atom would put deposition further downhill. No rate or simulation uses it. Against the tabulated enthalpies of 12 reductions of gaseous halides and oxides by H₂, the mean absolute error was 0.46 eV (20% of the mean size) in ωB97M-V, 0.55 (23%) in ωB97M(2) and 0.35 (15%) in CCSD(T). So ωB97M-V missed our pass mark (0.5 eV and 15%). On the 26 reactions by which the slabs' methods were checked, the mean absolute error was 0.72 eV (21% of the mean size) in ωB97M-V, 0.85 (25%) in ωB97M(2) and 0.32 (9.4%) in CCSD(T). On the 3 that burn ligands, the mean absolute error was 1.68 eV (2.7% of the mean size) in ωB97M-V, 1.68 (2.7%) in ωB97M(2) and 0.32 (2.1%) in CCSD(T) (on the 1 that gave a value). No scored case had Rh or Ir.", "enthalpy_at_25_°C_eV": {"CCSD(T)": 1.51, "ωB97M-V": 1.35, "ωB97M(2)": 1.86}}}, "doses": [{"dose": "Pt(CH3)2(CO)2", "sum": "Pt(CH3)2(CO)2(g) + Si* → PtSi(s) + 2 CO(g) + 2 CH3(g)", "steps": [{"step": "Pt(CH3)2(CO)2(g) → Pt(CH3)2(CO)2*", "rev-vdW-DF2": [-1.35, 0.0, 3.7, 3.6, 3.6], "r²SCAN+rVV10": [-1.64, 0.0, 3.7, 3.6, 3.6], "optB88-vdW": [-1.43, 0.0, 3.7, 3.6, 3.6], "RPBE": [-0.2, 0.0, 0.4, 0.3, 0.2]}, {"step": "Pt(CH3)2(CO)2* → Pt(CH3)(CO)2* + CH3*, with no saddle by assumption", "note": "Many starts of Pt(CH3)2(CO)2* fell apart as they relaxed on the learned potential PET-MAD, so the simulation lets it split and rejoin with no saddle, beside any path that has one. DFT didn't test that.", "reaction_energy_eV": {"rev-vdW-DF2": -1.43, "r²SCAN+rVV10": -1.62, "optB88-vdW": -1.37, "RPBE": -1.56}}, {"step": "Pt(CH3)(CO)2* → Pt(CO)2* + CH3*", "rev-vdW-DF2": [-1.66, 0.11, 11.9, 12.1, 12.2], "r²SCAN+rVV10": [-1.92, 0.06, 12.4, 12.5, 12.5], "optB88-vdW": [-1.59, 0.16, 11.3, 11.6, 11.8], "RPBE": [-1.69, 0.19, 11.1, 11.4, 11.6], "bonds_at_the_saddle": "Pt–C 2.31 Å", "log10_prefactor": 13.1}, {"step": "Pt(CO)2* → Pt(CO)* + CO*", "rev-vdW-DF2": [0.31, 0.62, 5.8, 6.9, 7.7], "r²SCAN+rVV10": [0.28, 0.75, 4.4, 5.8, 6.7], "optB88-vdW": [0.3, 0.6, 6.0, 7.1, 7.9], "RPBE": [0.2, 0.75, 4.4, 5.8, 6.7], "bonds_at_the_saddle": "Pt–C 2.75 Å", "log10_prefactor": 12.4}, {"step": "Pt(CO)* → Pt* + CO*", "rev-vdW-DF2": [1.42, 1.52, -3.3, -0.5, 1.4], "r²SCAN+rVV10": [1.51, 1.63, -4.5, -1.5, 0.6], "optB88-vdW": [1.4, 1.51, -3.3, -0.5, 1.4], "RPBE": [1.72, 1.84, -6.7, -3.4, -1.0], "bonds_at_the_saddle": "Pt–C 2.82 Å", "log10_prefactor": 12.8}, {"step": "CO* → CO(g)", "times": "2", "rev-vdW-DF2": [0.64, 0.64, 9.2, 10.2, 10.9], "r²SCAN+rVV10": [0.78, 0.78, 7.7, 9.0, 9.9], "optB88-vdW": [0.61, 0.61, 9.5, 10.5, 11.1], "RPBE": [0.34, 0.34, 12.4, 12.8, 13.1], "log10_prefactor": 15.9}, {"step": "CH3* → CH3(g)", "times": "2", "rev-vdW-DF2": [3.03, 3.03, -14.7, -9.3, -5.6], "r²SCAN+rVV10": [3.08, 3.08, -15.2, -9.8, -6.0], "optB88-vdW": [2.99, 2.99, -14.3, -9.0, -5.3], "RPBE": [2.65, 2.65, -10.7, -6.0, -2.8], "log10_prefactor": 17.3}, {"step": "Pt* → Pt(s)", "reaction_energy_eV": {"rev-vdW-DF2": -0.51, "r²SCAN+rVV10": -0.51, "optB88-vdW": -0.49, "RPBE": -0.42}}, {"step": "Pt(s) + Si* → PtSi(s)", "reaction_energy_eV": {"rev-vdW-DF2": -1.54, "r²SCAN+rVV10": -1.6, "optB88-vdW": -1.52, "RPBE": -1.53}}]}, {"dose": "SiH4", "sum": "SiH4(g) → 2 H2(g) + Si*", "steps": [{"step": "SiH4(g) → SiH4*", "rev-vdW-DF2": [-0.22, 0.0, 5.2, 5.1, 5.1], "r²SCAN+rVV10": [-0.24, 0.0, 5.2, 5.1, 5.1], "optB88-vdW": [-0.28, 0.0, 5.2, 5.1, 5.1], "RPBE": [0.13, 0.13, 2.7, 3.2, 3.6]}, {"step": "SiH4* → SiH3* + H*", "rev-vdW-DF2": [-1.32, 0.4, 7.7, 8.3, 8.8], "r²SCAN+rVV10": [-1.63, 0.3, 8.7, 9.2, 9.5], "optB88-vdW": [-1.26, 0.49, 6.7, 7.6, 8.1], "RPBE": [-1.31, 0.53, 6.3, 7.2, 7.8], "bonds_at_the_saddle": "Si–H 1.69 Å", "log10_prefactor": 11.8}, {"step": "SiH3* → SiH2* + H*", "rev-vdW-DF2": [-0.28, 0.72, 4.3, 5.6, 6.5], "r²SCAN+rVV10": [-0.41, 0.74, 4.1, 5.4, 6.3], "optB88-vdW": [-0.21, 0.81, 3.4, 4.8, 5.8], "RPBE": [-0.11, 0.95, 1.8, 3.5, 4.7], "bonds_at_the_saddle": "Si–H 1.77 Å", "log10_prefactor": 11.9}, {"step": "SiH2* → SiH* + H*", "rev-vdW-DF2": [-0.39, 0.61, 7.3, 8.3, 9.0], "r²SCAN+rVV10": [-0.42, 0.65, 6.9, 8.0, 8.7], "optB88-vdW": [-0.35, 0.68, 6.6, 7.7, 8.5], "RPBE": [-0.4, 0.62, 7.3, 8.3, 9.0], "bonds_at_the_saddle": "Si–H 1.89 Å", "log10_prefactor": 13.7}, {"step": "SiH* → Si* + H*", "rev-vdW-DF2": [-0.32, 0.44, 9.1, 9.8, 10.3], "r²SCAN+rVV10": [-0.53, 0.49, 8.6, 9.4, 9.9], "optB88-vdW": [-0.29, 0.46, 8.8, 9.6, 10.1], "RPBE": [-0.44, 0.46, 8.8, 9.6, 10.1], "bonds_at_the_saddle": "Si–H 1.93 Å", "log10_prefactor": 13.6}, {"step": "2 H* → H2*", "times": "2", "rev-vdW-DF2": [1.23, 1.66, -3.5, -0.6, 1.4], "r²SCAN+rVV10": [1.59, 1.9, -6.1, -2.7, -0.3], "optB88-vdW": [1.2, 1.7, -4.0, -1.0, 1.1], "RPBE": [1.2, 1.7, -3.9, -0.9, 1.2], "bonds_at_the_saddle": "H–H 0.98 Å", "log10_prefactor": 14.0}, {"step": "H2* → H2(g)", "times": "2", "rev-vdW-DF2": [0.05, 0.05, 11.8, 11.7, 11.6], "r²SCAN+rVV10": [0.05, 0.05, 11.8, 11.8, 11.7], "optB88-vdW": [0.07, 0.07, 11.6, 11.5, 11.5], "RPBE": [-0.01, 0.0, 12.4, 12.3, 12.1], "log10_prefactor": 12.2}]}]}, "competing_reactions": {"fastest_steps_of_each_reactant_and_ligand": {"Pt(CH3)2(CO)2*": [{"step": "Pt(CH3)2(CO)2* → Pt(CH3)(CO)2* + CH3*, with no saddle by assumption", "values": "as above"}, {"step": "Pt(CH3)2(CO)2* → Pt(CH3)(CO)2* + CH3*", "rev-vdW-DF2": [-1.43, 0.29, 9.1, 9.6, 10.0], "r²SCAN+rVV10": [-1.62, 0.26, 9.5, 9.9, 10.3], "optB88-vdW": [-1.37, 0.35, 8.5, 9.1, 9.6], "RPBE": [-1.56, 0.44, 7.5, 8.3, 8.8], "bonds_at_the_saddle": "Pt–C 2.28 Å", "log10_prefactor": 12.2}, {"step": "Pt(CH3)2(CO)2* → Pt(CH3)2(CO)* + CO*", "rev-vdW-DF2": [0.02, 0.52, 7.6, 8.5, 9.2], "r²SCAN+rVV10": [-0.12, 0.4, 8.8, 9.5, 10.0], "optB88-vdW": [0.14, 0.61, 6.7, 7.8, 8.5], "RPBE": [-0.05, 0.62, 6.5, 7.6, 8.4], "bonds_at_the_saddle": "Pt–C 2.47 Å", "log10_prefactor": 13.1}, {"step": "Pt(CH3)2(CO)2* → Pt(CH3)2(CO)2(g)", "rev-vdW-DF2": [1.35, 1.35, 4.1, 6.4, 8.0], "r²SCAN+rVV10": [1.64, 1.64, 0.9, 3.8, 5.8], "optB88-vdW": [1.43, 1.43, 3.1, 5.6, 7.4], "RPBE": [0.2, 0.2, 13.0, 13.1, 13.1], "log10_prefactor": 18.2}], "SiH4*": [{"step": "SiH4* → SiH4(g)", "rev-vdW-DF2": [0.22, 0.22, 11.7, 12.0, 12.1], "r²SCAN+rVV10": [0.24, 0.24, 11.6, 11.8, 11.9], "optB88-vdW": [0.28, 0.28, 11.1, 11.4, 11.6], "RPBE": [-0.13, 0.0, 13.0, 13.1, 13.1], "log10_prefactor": 13.9}, {"step": "SiH4* → SiH3* + H*", "values": "as above"}], "CH3*": [{"step": "CH3* → CH2* + H*", "rev-vdW-DF2": [0.87, 1.88, -6.5, -3.2, -0.9], "r²SCAN+rVV10": [0.83, 2.0, -7.8, -4.3, -1.8], "optB88-vdW": [0.9, 1.95, -7.2, -3.8, -1.4], "RPBE": [1.0, 2.07, -8.6, -4.9, -2.3], "bonds_at_the_saddle": "C–H 1.79 Å", "log10_prefactor": 13.3}, {"step": "CH3* → CH3(g)", "values": "as above"}], "CO*": [{"step": "CO* → CO(g)", "values": "as above"}, {"step": "CO* → C* + O*", "rev-vdW-DF2": [0.87, 2.24, -11.6, -7.5, -4.7], "r²SCAN+rVV10": [0.71, 2.41, -13.4, -9.0, -6.0], "optB88-vdW": [0.82, 2.19, -11.1, -7.1, -4.3], "RPBE": [1.08, 2.52, -14.6, -10.0, -6.7], "bonds_at_the_saddle": "C–O 2.20 Å", "log10_prefactor": 12.2}]}, "the_precursor_alone": {"about": "One dose and purge of the precursor on the clean face at 400 °C, in rev-vdW-DF2's simulation.", "gases_given_off_less_taken_up_per_nm2": {"CO(g)": 21, "Pt(CH3)2(CO)2(g)": -10, "C2H4(g)": 6.4, "H2(g)": 6.2, "CH3(g)": 3.8, "CH4(g)": 0.091, "C2H2(g)": 0.0059}, "left_on_each_nm2": {"CH3*": 4.2, "Pt*": 2.9, "H*": 0.19}, "one_of_its_routes": "Pt(CH3)2(CO)2(g) → Pt* + 2 CO(g) + 2 CH3(g)", "steps": [{"step": "Pt(CH3)2(CO)2(g) → Pt(CH3)2(CO)2*", "values": "as above"}, {"step": "Pt(CH3)2(CO)2* → Pt(CH3)(CO)2* + CH3*, with no saddle by assumption", "values": "as above"}, {"step": "Pt(CH3)(CO)2* → Pt(CO)2* + CH3*", "values": "as above"}, {"step": "Pt(CO)2* → Pt(CO)* + CO*", "values": "as above"}, {"step": "Pt(CO)* → Pt* + CO*", "values": "as above"}, {"step": "CO* → CO(g)", "times": "2", "values": "as above"}, {"step": "CH3* → CH3(g)", "times": "2", "values": "as above"}]}, "by_thermodynamics": {"about": "Each reactant's most favourable overall reaction by itself or with the film, whatever its rate, among the calculated solids and this network's gases, by rev-vdW-DF2's free energy at 300 °C.", "Pt(CH3)2(CO)2": {"reaction": "3 PtSi(s) + Pt(CH3)2(CO)2(g) → 2 Pt2Si(s) + SiO2(s) + 5/2 C(s) + 3/2 CH4(g)", "electronic energy, and free energy at 200, 300 and 400 °C with each gas at 1 bar, in eV": {"rev-vdW-DF2": [-7.84, -7.34, -7.24, -7.14], "r²SCAN+rVV10": [-8.69, -8.19, -8.09, -7.99], "optB88-vdW": [-8.12, -7.62, -7.52, -7.42], "RPBE": [-6.41, -5.91, -5.82, -5.71]}, "agreement": "The functionals agree on the sign at 300 °C, where they differ by up to 2.27 eV, or 32% of its mean size."}, "SiH4": {"reaction": "SiH4(g) → Si(s) + 2 H2(g)", "electronic energy, and free energy at 200, 300 and 400 °C with each gas at 1 bar, in eV": {"rev-vdW-DF2": [-0.24, -0.74, -0.84, -0.94], "r²SCAN+rVV10": [-0.18, -0.69, -0.78, -0.88], "optB88-vdW": [-0.2, -0.7, -0.8, -0.9], "RPBE": [0.0, -0.51, -0.6, -0.7]}, "agreement": "The functionals agree on the sign at 300 °C, where they differ by up to 0.24 eV, or 32% of its mean size."}}, "decomposition_in_the_gas": {"method": "Single points in Gaussian bases in our DFT code, on PBE0-D3(BJ) structures, for the single steps that a search with the learned potential OrbMol-v2 found likeliest. Saddles have transition-state theory's rates, and bonds that break without one a ceiling, from rejoining at every collision. The rates are for 10 Pa of the vapour in 100 Pa of N2, and are forward ones alone, so less is lost where the products rejoin. Surfaces, chains and routes of several steps aren't counted, and can be far faster. Against 5 measured rates of silanes' and aluminium alkyls' eliminations at high pressure, the rates were off by a mean factor of 18.1 in ωB97M-V, 19.8 in PBE0-D3(BJ) and 86.0 in r²SCAN-D4. As free-energy barriers, in ωB97M-V, 8 differences between them of over 0.2 eV (0.68 on average) were 29% off, and 100% had the right sign. So ωB97M-V missed our pass mark (tenfold, with differences under 50% off and 85% right in sign). No transition metal's rate was checked, nor the slowing at low pressure. These rates aren't in the simulation.", "Pt(CH3)2(CO)2": {"fastest_at_400_°C": "Pt(CH3)2(CO)2 → Pt(CH3)2(CO) + CO", "log10 of a ceiling on the calculated channels' forward rate per second at 200, 300 and 400 °C": {"ωB97M-V": [2.3, 4.1, 5.1], "PBE0-D3(BJ)": [1.0, 3.3, 4.6], "r²SCAN-D4": [0.5, 3.0, 4.4], "ωB97M(2)": [1.6, 3.6, 4.8], "CCSD(T)": [2.5, 4.2, 5.2]}}, "SiH4": {"fastest_at_400_°C": "SiH4 → SiH2 + H2", "doubts": ["This molecule is one of the check's. At 837 °C and high pressure, ωB97M-V's rate for single molecules is 7.4 times too slow."], "log10 of the calculated channels' forward rate per second at 200, 300 and 400 °C": {"ωB97M-V": [-13.9, -9.4, -6.3], "PBE0-D3(BJ)": [-14.8, -10.2, -6.9], "r²SCAN-D4": [-15.2, -10.5, -7.2], "ωB97M(2)": [-14.9, -10.2, -7.0], "CCSD(T)": [-14.4, -9.8, -6.7]}}}}, "simulated_growth": {"about": "Simulated every 25 °C. Growth is the metal's atoms a nm² in the last cycle, and counts from 0.15. It's unlimited, as in chemical vapour deposition, if it's over 30 or if a dose of the precursor by itself still deposits over a quarter as much after 200 to 1,900 s of it, on the shared steps, which lack any traps or routes that this cycle's add. That deposit may then still be changing, by tenfold or more. What one reactant deposits otherwise is named at about that share, and etching is a net loss of the metal. Such rates assume an endless supply of gas. Self-limited growth needn't be saturated, since the cycle may clear the residues that stop a reactant by itself. A window is where growth is self-limited, the metal's share of the deposit is within 9 at.% of the film's, the precursor doesn't go on depositing with its residues, and no foreign solid is named. One is named only if it's favoured at the end of every dose (in unlimited growth, of the precursor's), among the elements and the incomplete set of compounds, nearly all binary, that were calculated. The face also has to hold over one atom a nm² of each of its foreign elements, even if only in whole ligands, so a solid may be favoured within a window too. Of several, the one that gains most for each of its atoms is named, though another may be more stable. All four functionals put every checked deposition from a halide, a carbonyl or RuO4 too far uphill, by about half of its enthalpy's mean size, so a lack of growth, or etching, may be false even where they agree.", "doubt": "Any metal from the precursor by itself grows at this compound face's rates, though it would soon cover the face, so such growth may be false. The precursor's carbon has no sink in the model's main runs, so any that stays shuts the face, and limits the growth by assumption. A lack of deposition by the precursor alone, or a window's upper end, is therefore no sign that it's stable. In the other limit, if its carbon can also become graphite with no barrier, which may be too easy, the precursor alone first goes on depositing at 275 °C in rev-vdW-DF2. Only bare C atoms and chains become graphite, so any other fragments can jam the face, and delay that by over 100 K. Near or below the simulated amounts of Si*, DFT's layers rebuild the face or react, so their saturation is unsure, and a real face may go on reacting.", "rev-vdW-DF2": {"outcomes": {"50 to 100 °C": "no growth of PtSi", "125 to 200 °C": "no growth of PtSi, with solid SiO2 favoured", "225 °C": "no growth of PtSi, with solid C favoured", "250 °C": "no growth of PtSi, with solid SiC favoured", "275 to 650 °C": "unlimited growth, with solid C favoured"}, "°C": [100, 150, 200, 250, 300, 350, 400], "Pt in a cycle": [0, 0, 0.012, 0.073, 0.92, 2.7, 9.5], "Si in a cycle": [0, 0, 0.012, 0.073, 0.92, 2.7, 9.5], "Pt from the precursor alone, with no sink for its carbon": [0, 0, 0.006, 0.072, 0.95, 2.9, 11], "Pt from the precursor alone, if its residues can form solids, and its carbon graphite, with no barrier": [0, 0, 0.006, 0.072, 0.95, 2.9, 11], "C left in broken ligands by its first dose": [0, 0, 0, 0, 0, 0, 0], "at_250_°C_where_the_cycles_give_no_growth": {"left_on_each_nm2": {"Si*": 16, "CH3*": 4.9, "H*": 2.8, "Pt(CO)*": 0.18}, "most_limiting_step": "CH3* → CH3(g), in the dose and purge of Pt(CH3)2(CO)2. Its barrier on the bare face is 3.03 eV. Made ten times faster both ways, it raises the growth a few cycles later from 0.073 to 0.28, the most of 18 tried that pile up no residue. Over the last 20 of 200 more cycles the mean growth is 0.31 with that haste, and 0.073 without."}}, "r²SCAN+rVV10": {"outcomes": {"50 to 100 °C": "no growth of PtSi", "125 to 225 °C": "no growth of PtSi, with solid SiO2 favoured", "250 °C": "no growth of PtSi, with solid SiC favoured", "275 to 650 °C": "unlimited growth, with solid C favoured"}, "°C": [100, 150, 200, 250, 300, 350, 400], "Pt in a cycle": [0, 0, 0, 0.15, 2.5, 5.7, 13], "Si in a cycle": [0, 0, 0, 0.15, 2.5, 5.7, 13], "Pt from the precursor alone, with no sink for its carbon": [0, 0, 0, 0, 1.1, 5.6, 14], "Pt from the precursor alone, if its residues can form solids, and its carbon graphite, with no barrier": [0, 0, 0, 0, 1.1, 5.6, 14], "C left in broken ligands by its first dose": [0, 0, 0, 0, 0, 0, 0], "at_250_°C_where_the_cycles_give_no_growth": {"left_on_each_nm2": {"Si*": 16, "Pt(CO)*": 5.3, "H*": 5.1, "CH3*": 0.5}, "most_limiting_step": "Pt(CO)* → Pt* + CO*, in the dose and purge of SiH4. Its barrier on the bare face is 1.63 eV. Made ten times faster both ways, it raises the growth a few cycles later from 0.15 to 0.65, the most of 14 tried that pile up no residue. Over the last 20 of 200 more cycles the mean growth is 0.5 with that haste, and 0.15 without. It makes a bare adatom, which real growth may not need."}}, "optB88-vdW": {"outcomes": {"50 to 150 °C": "no growth of PtSi", "175 to 200 °C": "no growth of PtSi, with solid SiO2 favoured", "225 °C": "no growth of PtSi, with solid C favoured", "250 °C": "no growth of PtSi, with solid SiC favoured", "275 to 650 °C": "unlimited growth, with solid C favoured"}, "°C": [100, 150, 200, 250, 300, 350, 400], "Pt in a cycle": [0, 0, 0.013, 0.11, 1.3, 4.1, 11], "Si in a cycle": [0, 0, 0.013, 0.11, 1.3, 4.1, 11], "Pt from the precursor alone, with no sink for its carbon": [0, 0, 0.007, 0.11, 1.3, 3.9, 11], "Pt from the precursor alone, if its residues can form solids, and its carbon graphite, with no barrier": [0, 0, 0.007, 0.11, 1.3, 3.9, 11], "C left in broken ligands by its first dose": [0, 0, 0, 0, 0, 0, 0], "at_250_°C_where_the_cycles_give_no_growth": {"left_on_each_nm2": {"Si*": 11, "CH3*": 4.8, "H*": 4.5, "Pt(CO)*": 0.24}, "most_limiting_step": "CH3* → CH3(g), in the dose and purge of Pt(CH3)2(CO)2. Its barrier on the bare face is 2.99 eV. Made ten times faster both ways, it raises the growth a few cycles later from 0.11 to 0.47, the most of 14 tried that pile up no residue. Over the last 20 of 200 more cycles the mean growth is 0.51 with that haste, and 0.11 without."}}, "RPBE": {"outcomes": {"50 to 200 °C": "no growth of PtSi", "225 to 300 °C": "no growth of PtSi, with solid C favoured", "325 to 525 °C": "unlimited growth, with solid C favoured", "550 to 650 °C": "unlimited growth"}, "°C": [100, 150, 200, 250, 300, 350, 400], "Pt in a cycle": [0, 0, 0, 0, 0.058, 0.56, 0.79], "Si in a cycle": [0, 0, 0, 0, 0.058, 0.56, 0.79], "Pt from the precursor alone, with no sink for its carbon": [0, 0, 0, 0, 0.019, 0.33, 1.4], "Pt from the precursor alone, if its residues can form solids, and its carbon graphite, with no barrier": [0, 0, 0, 0, 0.019, 0.33, 1.4], "C left in broken ligands by its first dose": [0, 0, 0, 0, 0, 0, 0], "at_300_°C_where_the_cycles_give_no_growth": {"left_on_each_nm2": {"Si*": 9.4, "Pt(CO)*": 6.0, "H*": 1.1}, "most_limiting_step": "Pt(CO)* → Pt* + CO*, in the dose and purge of SiH4. Its barrier on the bare face is 1.84 eV. Made ten times faster both ways, it raises the growth a few cycles later from 0.058 to 0.45, the most of 13 tried that pile up no residue. Over the last 20 of 200 more cycles the mean growth is 0.38 with that haste, and 0.058 without. It makes a bare adatom, which real growth may not need."}}, "rev-vdW-DF2, if every adsorbate crowds every other": {"50 to 225 °C": "no growth of PtSi", "250 °C": "no growth of PtSi, with solid C favoured", "275 to 650 °C": "unlimited growth, with solid C favoured"}}, "one_simulated_cycle": {"about": "Cycle 24 of rev-vdW-DF2's simulation at 275 °C, on each nm². Only the largest amounts are given.", "doses": [{"dose": "Pt(CH3)2(CO)2", "gases_given_off_less_taken_up": {"CH3(g)": 0.47, "CO(g)": 0.43, "Pt(CH3)2(CO)2(g)": -0.29, "H2(g)": 0.15, "C2H4(g)": 0.054}, "left_after_its_purge": {"Si*": 16, "CH3*": 4.8, "H*": 2.2, "Pt(CO)*": 0.23}, "change_in_solids": {"PtSi(s)": 0.14}}, {"dose": "SiH4", "gases_given_off_less_taken_up": {"H2(g)": 0.48, "SiH4(g)": -0.29, "CO(g)": 0.15}, "left_after_its_purge": {"Si*": 16, "CH3*": 4.8, "H*": 2.5, "Pt(CO)*": 0.08}, "change_in_solids": {"PtSi(s)": 0.15}}]}, "simulated_window_up_to_400_°C": {"rev-vdW-DF2": "none", "r²SCAN+rVV10": "none", "optB88-vdW": "none", "RPBE": "none", "agreement": "No functional has one.", "rev-vdW-DF2, if every adsorbate crowds every other": "none"}}